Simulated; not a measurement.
{"formula": "Ca2Fe2Ge2N", "space_group": "C2/m", "property": "magnetic ground state among collinear orders", "method": {"name": "r²SCAN", "program": "dft", "known_error": "On metals of V to Ni other than oxides and halides in our tests, it told rightly whether a magnet has a net moment or is an antiferromagnet in 82 of 96, made strong magnets' net moments 14% too large on average, and gave moments to 13 of 22 that have no magnetic order. Its competing phases and elements may have used any of our builds. Put on one zero, their energies agreed within 0.13 meV per atom in nine of ten, but about one magnetic run in fifty ended in another state."}, "notes": ["The moments are spins alone, and a site's is that within a sphere whose radius is about 0.4 of its atom's shortest bond.", "Plain r²SCAN's moments in the antiferromagnetic metals that we tested were about right where the measured ones are large, but 1 to 2 μB too high where those are about 2 μB or less. Plain r²SCAN also gives moments, small or large, to many metals that have no magnetic order."], "caution": "Some of these results are doubtful; see the notes after them.", "values": {"magnetic_order": "antiferromagnetic", "kind_of_order_is_decided_in_this_method": true, "net_moment_μB_per_formula_unit": 0.0, "site_moments_μB": {"Fe": [2.31, -2.31]}, "list_of_orders": [{"order": "the ground state's order (spins opposed in half of the Fe–Fe pairs at 2.91 Å, all at 3.63 Å and none at 5.47 Å)", "energy_meV_per_magnetic_atom": -279}, {"order": "spins opposed in half of the Fe–Fe pairs at 2.91 Å, all at 3.63 Å and all at 5.47 Å", "energy_meV_per_magnetic_atom": -268}, {"order": "spins opposed in all of the Fe–Fe pairs at 2.91 Å, all at 3.63 Å and none at 5.47 Å", "energy_meV_per_magnetic_atom": -258}, {"order": "spins opposed in all of the Fe–Fe pairs at 2.91 Å, all at 3.63 Å and all at 5.47 Å", "energy_meV_per_magnetic_atom": -223}, {"order": "parallel spins", "energy_meV_per_magnetic_atom": 0}]}, "structure": {"cell": {"a": 10.915, "b": 3.965, "c": 7.043, "beta": 128.89}, "sites": [["Ca", "4i", 0.4386, 0, 0.7156], ["Fe", "4i", 0.1939, 0, 0.0811], ["Ge", "4i", 0.1522, 0, 0.696], ["N", "2a", 0, 0, 0]], "relaxed_in": "r²SCAN", "starting_structure": "a calculated one, made by putting other elements into a structure from the Materials Project or the Crystallography Open Database and relaxing it with the learned potential PET-OMat"}, "ground_state": {"method": "r²SCAN", "program": "dft", "energy_above_hull_meV_per_atom": 0}, "notes_on_the_results": {"notes": ["By their coarse meshes of k-points, the list's energies can be several meV off.", "Spins are opposed in half of the Fe–Fe pairs at 2.91 Å and in all at 3.63 Å. The spins form (110) layers 1.4 to 2.2 Å apart, two up and two down. The pairs that N bridges at over 140° are Fe–N–Fe at 3.63 Å (180°), all opposed.", "This is the lowest state found from 28 collinear starts. The list's distances and energies, per Fe, are from rougher runs with fewer k-points, on one structure close to the final one. With the two compared states relaxed and with the full k-points, this state lies 158 meV per Fe below parallel spins. The list leaves out further states, from −221 up.", "By our own fit to the orders' energies, the couplings compete. So a non-collinear order, which this search leaves out, may be lower.", "In its magnetic order, a distortion strains the crystal by up to 0.5% and shifts atoms by up to 0.01 Å, which is averaged out in the structure that is given."]}}